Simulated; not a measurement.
{"subject": "Diffusion of one N adatom on Ag(100)", "series": ["Adatoms on Ag(100), in which the adatom changes", "N adatoms on metals' fcc (100) faces, in which the substrate's metal changes"], "substrate": "The cell has Ag₈₀ and one adatom, in 11.53 × 11.53 Å at 90°, and is 23.7 Å high. It was cut from the fcc crystal (a = 4.077 Å in r²SCAN+rVV10), with close-packed rows along x, and its lowest 32 atoms are held. The clean slab was relaxed in each semilocal method, also from one random shake, which found nothing lower by over 0.02 eV. No other reconstruction was tried, whatever the real face does.", "method": {"r²SCAN+rVV10": "Plane-wave PAW in the DFT code, with a cutoff of 510 eV (the middle of a smooth one), 3 × 3 k-points centred on Γ, Gaussian smearing of 0.15 eV extrapolated to zero, and a dipole correction. Sites and saddles were run without spin, unless a test of each found a lower magnetic state. Each site and saddle is converged to 0.03 eV/Å on DFT's own forces, and each saddle's DFT curvature along its path is negative or nearly zero, unless a doubt says otherwise. Forces had an SCF tolerance of 1e-6 eV an atom, which is looser than the default. Each energy had the default, and the program's search for lower electronic states.", "PBEsol": "Converged in the same way at its own lattice constant (-0.6%), with a cutoff of 510 eV. Its points began at r²SCAN+rVV10's, and it had no search of its own for other sites or paths.", "RPBE": "Converged in the same way at its own lattice constant (+3.3%), with a cutoff of 510 eV. Its points began at r²SCAN+rVV10's, and it had no search of its own for other sites or paths.", "search": "The learned potential PET-MAD-S v1.6.0, corrected to this case's 9 r²SCAN+rVV10 points, proposed the structures. From 4 unlike places it found 1 site and traced 2 paths between sites. Exchange with the surface's atoms isn't covered. Every energy here is DFT's, but which sites a saddle joins, and the stability of each point in other directions, rest on that corrected potential.", "left_out": "The energies have no zero-point or thermal part, and no spin–orbit coupling. The cell is neutral, and the surface has no defects but those named."}, "known_errors": ["Against 87 measured barriers on flat faces, mostly of metals, r²SCAN+rVV10's median error is 26% (0.08 eV), more often too high than too low, which misses our mark of 20%. Between cases that share an adatom or a substrate and differ by over 0.1 eV, it has the right order in 169 of 186 pairs, with a mean error of 47% of the mean difference. The measurements have errors too, and those of different laboratories sometimes differ severalfold. On the 67 that all three have, the median errors are 25% in r²SCAN+rVV10, 26% in PBEsol and 19% in RPBE.", "Against 26 measured adsorption energies of metal atoms, nearly all on metals, r²SCAN+rVV10's median error is 26% (0.53 eV; always guessing the measured median gives 15%), and it binds too strongly in 21. That misses our mark of 10%.", "A harder search from other starts, begun on another potential, was made for 24 random cases of this sort. It changed none of 31 barriers by over 0.03 eV, and 2 more had a value in only one of the searches. Rearranged structures are only met by chance, and it met one over 0.1 eV below the usual search's lowest in 1 of those cases. In one its lowest site was 1.6 eV (20%) higher.", "In 15 random cases on flat metals, two more layers with a finer k-mesh and more vacuum changed barriers by a mean of 0.01 eV (2% of their mean size) and at most 0.03 eV, and adsorption energies by a mean of 0.04 eV (1% or less of their mean size) and at most 0.14 eV. In 1 case the larger cell gave no barrier. In one more the two cells' lowest sites were unlike structures, 2.8 eV apart.", "In 11 random cases on flat metals, a wider cell changed barriers by a mean of 0.01 eV (3% of their mean size) and at most 0.07 eV, and adsorption energies by a mean of 0.04 eV (1% of their mean size) and at most 0.11 eV. In one more the two cells' lowest sites were unlike structures, 1.1 eV apart."], "meanings": "An adsorption energy is from the clean slab and the free atom, and is negative where the atom binds. A barrier for hopping is the highest saddle on the lowest route that was found from the adatom's lowest site to a copy of it, less that site's energy. A structure counts as rearranged, and not as a site, if an atom of the slab has left its place, or if the adatom lies over 2 Å below where it would touch the slab from above (by covalent radii).", "energies_eV": {"barrier for hopping, in the easiest direction": {"r²SCAN+rVV10": 1.045, "PBEsol": 1.099, "RPBE": 0.769}, "adsorption energy": {"r²SCAN+rVV10": -2.531, "PBEsol": -3.242, "RPBE": -2.303}}, "agreement_between_methods": ["The barrier for hopping spans 0.330 eV among these 3 methods, or 34% of their mean size.", "The adsorption energy spans 0.939 eV among these 3 methods, or 35% of their mean size.", "They agree on the sign of each energy that more than one of them gives."], "rates_per_second": {"about": "At 25, 100, 250 and 400 °C, for crossing one copy of that saddle from the site that its barrier counts from, by transition-state theory with no tunnelling or recrossing. Every method takes r²SCAN+rVV10's prefactors, which treat the adatom alone, on a held slab, as a quantum harmonic oscillator. The prefactors haven't been checked against measurements, and an error of 0.1 eV in a barrier changes a rate 49-fold at 25 °C and 5.6-fold at 400 °C.", "hopping, in the easiest direction": {"prefactor": "5.0e12, 5.1e12, 5.2e12, 5.2e12 (from vibrations of 6.7, 12.3 and 12.3 THz at the site, and 11.1 and 17.2 THz across the saddle)", "r²SCAN+rVV10": "1.1e-5, 3.9e-2, 4.4e2, 7.8e4", "PBEsol": "1.3e-6, 7.3e-3, 1.3e2, 3.1e4", "RPBE": "5.0e-1, 2.1e2, 2.0e5, 9.1e6", "fastest_over_slowest": "3.8e5, 2.9e4, 1.5e3, 3.0e2"}}, "routes_in_r²SCAN+rVV10": {"barrier for hopping, in the easiest direction": "Routes of this height span the whole plane. On the corrected potential one of them has 1 move, of 2.9 Å, and advances by (2.9, 0.0) Å."}, "sites_and_saddles_in_r²SCAN+rVV10": {"lowest site": {"place": "a fourfold hollow", "nearest_neighbours_A": "4 Ag at 2.16, 1 Ag at 2.37", "height_over_the_clean_slab's_outermost_atom_A": 0.36, "most_displaced_atom_of_the_slab": "Ag, by 0.12 Å", "adatom's_Bader_charge_e": -1.01, "adatom's_Hirshfeld_moment_muB": 0.0, "change_in_the_work_function_eV": 0.14, "atoms_around_the_adatom_A": "N 0.00 0.00 0.00; Ag 1.52 -1.52 -0.30; Ag -1.51 1.52 -0.30; Ag -1.52 -1.52 -0.30; Ag 1.52 1.52 -0.30; Ag 0.00 0.00 -2.37; Ag 0.00 -2.88 -2.36; Ag 2.88 0.00 -2.36; Ag -2.88 0.00 -2.36; Ag 0.00 2.88 -2.36"}, "saddle of the hop": {"energy_over_the_lowest_site_eV": 1.045, "place": "a bridge", "nearest_neighbours_A": "2 Ag at 2.03, 2 Ag at 2.19", "height_over_the_clean_slab's_outermost_atom_A": -0.38, "most_displaced_atom_of_the_slab": "Ag, by 0.58 Å", "adatom's_Bader_charge_e": -0.95, "adatom's_Hirshfeld_moment_muB": 0.0, "change_in_the_work_function_eV": 0.02, "adatom's_rough_share_of_the_motion_along_the_path": 0.51, "atoms_around_the_adatom_A": "N 0.00 0.00 0.00; Ag 1.89 0.00 0.75; Ag -1.89 0.00 0.74; Ag 0.00 1.46 -1.63; Ag 0.00 -1.46 -1.63; Ag 1.46 2.90 0.39; Ag 1.46 -2.90 0.39; Ag -1.47 2.90 0.39; Ag -1.47 -2.91 0.39; Ag 2.89 1.43 -1.61; Ag 2.89 -1.43 -1.61; Ag -2.89 1.43 -1.61; Ag -2.89 -1.43 -1.61; Ag 1.44 0.00 -3.67; Ag -1.45 0.00 -3.67"}}, "clean_surface": {"work_function_eV": {"r²SCAN+rVV10": 4.29, "PBEsol": 4.39, "RPBE": 4.06}, "top_layer's_d_band_centre_from_the_Fermi_level_eV": {"r²SCAN+rVV10": {"Ag": -4.38}}}, "free_atom": {"moment_muB": {"r²SCAN+rVV10": 3.0, "PBEsol": 3.0, "RPBE": 3.0}}, "run_times": ["r²SCAN+rVV10 relaxation of a bulk metal in the DFT code (1 atoms): 8 s on 8 vCPUs (AMD EPYC).", "r²SCAN+rVV10 relaxation of a clean slab (80 atoms): 456 s on 16 vCPUs (AMD EPYC).", "search for sites and paths on the learned potential PET-MAD-S v1.6.0 (81 atoms): 108 s on 8 vCPUs (AMD EPYC).", "r²SCAN+rVV10 single points that steer the search in the DFT code, 2 runs (81 atoms): 13 to 17 s each on one H100.", "search for sites and paths on the learned potential PET-MAD-S v1.6.0, corrected to the DFT points so far, 3 runs (81 atoms): 106 to 136 s each on 8 vCPUs (AMD EPYC, Intel Xeon).", "r²SCAN+rVV10 points that settle a minimum, and its search for lower states, in the DFT code (81 atoms): 46 s on one H100.", "r²SCAN+rVV10 points that settle a saddle, and its search for lower states, in the DFT code (81 atoms): 67 s on one H100.", "r²SCAN+rVV10 single point of a clean slab, with the search for lower states, in the DFT code (80 atoms): 2,434 s on 16 vCPUs (Intel Xeon).", "r²SCAN+rVV10 states of a free atom in the DFT code (1 atoms): 41 s on 8 vCPUs (AMD EPYC).", "r²SCAN+rVV10 single points for the adatom's vibrations in the DFT code, 2 runs (81 atoms): 27 to 33 s each on one H100.", "PBEsol relaxation of a bulk metal in the DFT code (1 atoms): 8 s on 8 vCPUs (AMD EPYC).", "PBEsol relaxation of a clean slab, 2 runs (80 atoms): 26 to 237 s each on 16 vCPUs (AMD EPYC).", "PBEsol single point of a clean slab, with the search for lower states, in the DFT code (80 atoms): 27 s on one H100.", "PBEsol states of a free atom in the DFT code (1 atoms): 15 s on 8 vCPUs (AMD EPYC).", "PBEsol points that settle a minimum, and its search for lower states, in the DFT code (81 atoms): 39 s on one H100.", "PBEsol points that settle a saddle, and its search for lower states, in the DFT code (81 atoms): 45 s on one H100.", "RPBE relaxation of a bulk metal in the DFT code (1 atoms): 8 s on 8 vCPUs (AMD EPYC).", "RPBE relaxation of a clean slab, 2 runs (80 atoms): 24 to 261 s each on 16 vCPUs (AMD EPYC).", "RPBE single point of a clean slab, with the search for lower states, in the DFT code (80 atoms): 24 s on one H100.", "RPBE states of a free atom in the DFT code (1 atoms): 16 s on 8 vCPUs (AMD EPYC).", "RPBE points that settle a minimum, and its search for lower states, in the DFT code (81 atoms): 41 s on one H100.", "RPBE points that settle a saddle, and its search for lower states, in the DFT code (81 atoms): 40 s on one H100."]}